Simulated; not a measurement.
{"material": "amorphous SiO₂/largely crystalline HfO₂ with an oxide layer of 50% Al and 50% Ra", "family": "dipole layers between amorphous silica and largely crystalline hafnia", "design": {"dopant": "Ra", "codopant": "Al", "share": 50}, "added_cations_1e14_per_cm2": {"Al": 3.63, "Ra": 3.63}, "method": "Learned potentials made this structure. NEP89 quenched the two films, and PET-MAD relaxed them, and then, with every mass set to 25 u, melted the middle of the stack at 5000 K, held it at 3200 K for 4.5 ps, cooled it to 1400 K in 9 ps and then to 100 K, and relaxed it. r²SCAN at 500 eV (PAW, Γ point, dipole correction) then relaxed it for up to 12 steps, towards 0.12 eV/Å. Atoms tagged 0 stayed where the potentials put them, and those tagged 2 moved as one body. The undoped stacks' and crystalline oxides' values were calculated beforehand in the DFT code, with the same PAW files. A threshold shift is the vacuum step of a blank, which is the same stack with a layer of HfO₂, less this stack's.", "check_against_measurements": "This method missed its check: for six elements, differences between mean shifts were 0.32 V off, where 0.25 was allowed and predicting no change gives 0.44. That supports a large change's direction, and not its size. The other quantities are unchecked. Measured with Al alone, in other stacks: +40 mV for each 10¹⁴/cm² (Suarez-Segovia et al., IEEE Electron Device Letters), and +0.12 V for 0.56 nm of its oxide (Zheng et al., IEEE Transactions on Electron Devices, 2022). No measured shift was compared for Ra.", "limits": "There is no silicon channel, gate metal or fixed charge, and the layer was put at the interface by hand. The potentials have no explicit long-range electrostatics. PET-MAD's energies favour large dipoles more than r²SCAN's do, so it probably exaggerates differences between layers. The slab's free faces can set its gap. The melt's height is fixed by an assumed volume for each oxide, which the added thickness mostly repeats.", "note": "This is one small glass. Its step scatters from glass to glass by 0.6 to 1.2 V, depending on the layer, so only the mean of many is a prediction. A state's shares are as the DFT code divides it among the atoms, and another division would give other shares.", "zero_of_the_shifts": "The blank only adds HfO₂ to HfO₂, which should shift nothing, yet its vacuum step lies 0.26 ± 0.05 V from that of the stack with no layer, for an unknown cause. So the zero of these shifts is unsure by about that much, and those from the blank were mostly more negative than the measured ones.", "threshold_shift_of_all_cells_V": {"mean": -0.494, "standard_error": 0.077, "cells": 127, "mean_from_the_stack_with_no_layer": -0.227}, "r2SCAN": {"vacuum_step_hafnia_less_silica_eV": -1.024, "slab_gap_eV": 3.89, "highest_filled_state_shares": {"O": 0.94, "Si": 0.0, "Hf": 0.03, "Al": 0.02, "Ra": 0.01}, "lowest_empty_state_shares": {"O": 0.44, "Si": 0.0, "Hf": 0.55, "Al": 0.01, "Ra": 0.01}, "threshold_shift_V": -0.806, "largest_force_left_eV_per_angstrom": 0.074, "dopants": {"Al": {"effective_coordination_number": 3.91, "oxygen_bond_angstrom": 1.79, "share_of_its_oxygens_on_Si": 0.23, "share_of_its_oxygens_on_Hf": 0.69}, "Ra": {"effective_coordination_number": 6.65, "oxygen_bond_angstrom": 2.849, "share_of_its_oxygens_on_Si": 0.08, "share_of_its_oxygens_on_Hf": 0.88}}, "Si_O_Si_bridges": 46, "oxygens_on_one_Si": 4, "O_O_bonds": 0}, "structure_from_the_learned_potentials": {"cell_angstrom": [10.5, 10.5, 29.0], "elements": "O O Si O O Si O O O O Si Si O Si O O Si Si Si O Si O O O Si Si O O O O Si Si O O O O Si O O O O O Si O Si Si O Si O O O O Si O O O O O O O O Si O Si Si Si O O Si O O O O O Hf O O O O O O Hf Hf Hf Hf O Hf Hf O O O O O O O Hf O Hf O O O O O O Hf O Hf Hf O O Hf O Hf O O O O O Hf Hf Hf O O Hf O O O Hf O O O Hf Hf O O Hf O O O O Hf Hf O O O Al O Ra O Al Ra O O O O Al Ra O Ra Al O O", "tags": "100111001101111001110010100101000110100000010100001100010110011111110101211221212111122111112222212112211222112221221111111122221112212212112222111111111111111111", "positions_angstrom": [[8.001, 5.721, 9.898], [4.109, 6.675, 7.247], [1.584, 4.051, 7.77], [9.246, 9.947, 11.992], [7.62, 5.205, 13.005], [2.28, 3.228, 10.425], [2.352, 7.379, 5.494], [8.678, 5.124, 7.387], [2.476, 1.798, 9.645], [9.075, 3.332, 9.513], [1.629, 8.667, 6.214], [9.108, 4.626, 12.788], [3.986, 8.341, 11.995], [0.932, 8.033, 9.218], [2.521, 3.161, 14.69], [1.655, 8.47, 7.84], [7.398, 9.168, 8.303], [2.854, 9.054, 11.069], [0.094, 10.227, 11.008], [3.599, 3.492, 11.318], [3.836, 0.393, 6.072], [2.869, 3.189, 7.302], [5.709, 7.129, 13.706], [0.127, 3.354, 7.606], [5.457, 7.694, 12.213], [7.943, 5.652, 6.023], [7.91, 9.407, 5.203], [0.042, 9.317, 9.691], [6.96, 10.434, 7.383], [10.408, 6.775, 9.35], [5.672, 6.67, 7.667], [6.789, 10.482, 5.762], [5.194, 10.15, 5.522], [2.115, 7.827, 10.305], [1.551, 9.931, 11.731], [5.534, 3.272, 6.428], [9.318, 6.386, 10.493], [0.074, 8.82, 5.726], [6.182, 8.06, 8.362], [6.534, 6.389, 6.335], [7.602, 4.289, 5.151], [2.514, 9.981, 5.82], [3.943, 3.288, 6.073], [3.621, 9.997, 10.016], [9.007, 8.393, 5.929], [8.026, 9.063, 11.319], [3.984, 0.674, 7.677], [2.973, 6.073, 6.241], [8.116, 2.613, 7.054], [3.692, 1.853, 5.318], [0.908, 3.19, 11.278], [1.941, 4.365, 9.324], [9.042, 3.619, 7.902], [3.614, 4.779, 5.418], [7.008, 1.477, 5.118], [5.792, 6.665, 11.026], [8.846, 6.849, 5.376], [9.929, 5.417, 11.606], [8.995, 3.072, 12.118], [8.65, 8.45, 7.527], [5.913, 5.393, 8.635], [3.814, 0.937, 9.285], [10.169, 1.197, 10.554], [9.909, 2.771, 10.79], [5.123, 2.856, 11.25], [6.446, 5.444, 10.154], [10.034, 4.583, 14.067], [6.136, 4.012, 10.749], [7.038, 2.917, 5.888], [7.672, 9.609, 9.838], [1.665, 5.462, 6.992], [5.042, 1.701, 10.06], [0.377, 5.984, 23.876], [5.472, 4.227, 14.781], [5.228, 9.345, 18.095], [8.017, 7.726, 21.867], [5.297, 0.73, 22.062], [1.56, 6.694, 18.748], [8.062, 2.474, 23.822], [4.08, 9.474, 20.107], [0.372, 2.485, 23.881], [3.084, 7.668, 19.725], [10.481, 7.798, 19.429], [2.093, 6.74, 16.615], [3.149, 9.856, 15.605], [0.37, 9.487, 23.882], [6.77, 4.225, 23.449], [7.572, 7.856, 19.749], [3.352, 3.617, 17.072], [8.509, 4.324, 17.847], [6.884, 2.852, 19.682], [6.99, 5.957, 19.901], [8.018, 4.223, 21.864], [8.062, 9.471, 23.827], [5.297, 4.23, 22.059], [1.519, 7.736, 23.453], [0.047, 0.732, 22.065], [2.65, 0.474, 19.468], [2.767, 7.742, 21.866], [9.581, 2.8, 20.208], [10.381, 2.8, 16.398], [8.017, 0.722, 21.869], [5.297, 7.733, 22.061], [1.426, 1.682, 18.512], [6.019, 1.148, 19.977], [0.045, 7.735, 22.066], [4.182, 2.481, 22.348], [6.768, 7.726, 23.452], [1.472, 9.217, 19.606], [6.544, 9.527, 19.888], [1.517, 0.735, 23.456], [8.067, 5.97, 23.822], [9.433, 2.48, 22.35], [7.936, 3.284, 15.027], [5.621, 2.478, 23.876], [2.813, 9.487, 23.826], [3.502, 5.896, 15.626], [9.254, 9.185, 20.218], [8.258, 4.337, 19.766], [1.832, 2.426, 16.377], [6.169, 9.713, 14.476], [6.047, 0.713, 18.093], [9.634, 6.082, 20.208], [9.315, 4.542, 15.979], [2.768, 4.233, 21.863], [2.818, 5.985, 23.817], [2.815, 2.488, 23.825], [9.435, 5.979, 22.35], [6.584, 7.795, 17.884], [3.412, 10.46, 17.69], [3.958, 5.995, 20.236], [9.431, 9.482, 22.354], [6.766, 0.725, 23.453], [3.8, 7.706, 17.893], [5.624, 5.979, 23.873], [4.185, 5.982, 22.344], [7.671, 6.118, 15.744], [0.047, 4.23, 22.065], [4.148, 1.935, 20.077], [1.645, 0.657, 15.571], [1.522, 4.233, 23.451], [4.18, 9.482, 22.352], [5.62, 9.478, 23.88], [2.768, 0.739, 21.87], [7.816, 8.992, 15.486], [6.463, 2.72, 14.221], [5.691, 2.415, 12.667], [5.392, 4.906, 18.099], [4.228, 10.131, 14.002], [3.724, 4.218, 15.313], [9.666, 1.313, 14.205], [5.145, 9.285, 16.125], [6.633, 8.984, 12.233], [9.091, 7.808, 18.003], [6.82, 1.011, 14.601], [7.863, 7.682, 16.616], [9.201, 1.015, 18.373], [1.904, 8.364, 15.601], [1.465, 4.105, 19.586], [6.595, 5.68, 14.349], [0.453, 5.655, 16.491], [8.733, 7.646, 11.302]]}, "structure_after_r2SCAN": {"cell_angstrom": [10.5, 10.5, 29.0], "elements": "O O Si O O Si O O O O Si Si O Si O O Si Si Si O Si O O O Si Si O O O O Si Si O O O O Si O O O O O Si O Si Si O Si O O O O Si O O O O O O O O Si O Si Si Si O O Si O O O O O Hf O O O O O O Hf Hf Hf Hf O Hf Hf O O O O O O O Hf O Hf O O O O O O Hf O Hf Hf O O Hf O Hf O O O O O Hf Hf Hf O O Hf O O O Hf O O O Hf Hf O O Hf O O O O Hf Hf O O O Al O Ra O Al Ra O O O O Al Ra O Ra Al O O", "tags": "100111001101111001110010100101000110100000010100001100010110011111110101211221212111122111112222212112211222112221221111111122221112212212112222111111111111111111", "positions_angstrom": [[7.993, 5.767, 9.864], [4.109, 6.675, 7.247], [1.584, 4.051, 7.77], [9.237, 9.96, 11.97], [7.535, 5.212, 12.924], [2.282, 3.234, 10.414], [2.352, 7.379, 5.494], [8.678, 5.124, 7.387], [2.468, 1.805, 9.628], [9.079, 3.347, 9.524], [1.629, 8.667, 6.214], [9.042, 4.63, 12.811], [3.991, 8.342, 11.958], [0.925, 8.04, 9.222], [2.342, 3.224, 14.613], [1.655, 8.47, 7.84], [7.398, 9.168, 8.303], [2.844, 9.065, 11.065], [0.087, 10.252, 10.991], [3.623, 3.504, 11.268], [3.836, 0.393, 6.072], [2.869, 3.189, 7.302], [5.648, 7.107, 13.679], [0.127, 3.354, 7.606], [5.446, 7.671, 12.183], [7.943, 5.652, 6.023], [7.91, 9.407, 5.203], [0.04, 9.335, 9.674], [6.96, 10.434, 7.383], [10.411, 6.776, 9.357], [5.672, 6.67, 7.667], [6.789, 10.482, 5.762], [5.194, 10.15, 5.522], [2.111, 7.835, 10.301], [1.541, 9.938, 11.708], [5.534, 3.272, 6.428], [9.317, 6.379, 10.499], [0.074, 8.82, 5.726], [6.182, 8.06, 8.362], [6.534, 6.389, 6.335], [7.602, 4.289, 5.151], [2.514, 9.981, 5.82], [3.943, 3.288, 6.073], [3.607, 9.997, 9.998], [9.007, 8.393, 5.929], [8.026, 9.049, 11.318], [3.984, 0.674, 7.677], [2.973, 6.073, 6.241], [8.116, 2.613, 7.054], [3.692, 1.853, 5.318], [0.921, 3.211, 11.263], [1.956, 4.377, 9.311], [9.042, 3.619, 7.902], [3.614, 4.779, 5.418], [7.008, 1.477, 5.118], [5.764, 6.642, 10.999], [8.846, 6.849, 5.376], [9.883, 5.366, 11.588], [9.033, 3.054, 12.189], [8.65, 8.45, 7.527], [5.913, 5.393, 8.635], [3.8, 0.935, 9.278], [10.171, 1.221, 10.539], [9.908, 2.792, 10.829], [5.133, 2.845, 11.195], [6.456, 5.434, 10.15], [9.906, 4.822, 14.12], [6.169, 3.982, 10.706], [7.038, 2.917, 5.888], [7.678, 9.595, 9.833], [1.665, 5.462, 6.992], [5.044, 1.697, 10.007], [0.176, 5.965, 23.869], [5.37, 4.196, 14.716], [5.078, 9.284, 18.098], [7.816, 7.706, 21.86], [5.096, 0.711, 22.055], [1.387, 6.689, 18.751], [7.861, 2.455, 23.814], [3.893, 9.455, 20.092], [0.171, 2.465, 23.874], [2.896, 7.648, 19.728], [10.295, 7.801, 19.361], [1.985, 6.618, 16.653], [2.947, 9.77, 15.631], [0.169, 9.468, 23.875], [6.568, 4.206, 23.442], [7.419, 7.802, 19.743], [3.294, 3.488, 16.979], [8.298, 4.254, 17.814], [6.704, 2.781, 19.693], [6.786, 5.931, 19.874], [7.816, 4.204, 21.856], [7.86, 9.452, 23.82], [5.095, 4.211, 22.052], [1.318, 7.716, 23.446], [-0.154, 0.713, 22.058], [2.463, 0.463, 19.407], [2.566, 7.722, 21.859], [9.399, 2.813, 20.218], [10.148, 2.64, 16.296], [7.816, 0.703, 21.862], [5.095, 7.714, 22.054], [1.285, 1.688, 18.434], [5.815, 1.102, 19.972], [-0.156, 7.716, 22.059], [3.98, 2.462, 22.341], [6.567, 7.707, 23.445], [1.29, 9.222, 19.574], [6.346, 9.434, 19.903], [1.316, 0.716, 23.449], [7.865, 5.95, 23.815], [9.232, 2.46, 22.343], [7.858, 3.271, 14.87], [5.419, 2.459, 23.869], [2.612, 9.467, 23.819], [3.451, 5.848, 15.681], [9.065, 9.149, 20.194], [8.03, 4.289, 19.745], [1.656, 2.449, 16.283], [5.941, 9.688, 14.478], [5.89, 0.628, 18.097], [9.4, 6.117, 20.175], [9.204, 4.416, 15.977], [2.567, 4.214, 21.856], [2.617, 5.966, 23.81], [2.614, 2.469, 23.818], [9.234, 5.96, 22.343], [6.5, 7.796, 17.829], [3.245, 10.371, 17.669], [3.752, 5.982, 20.238], [9.23, 9.463, 22.346], [6.565, 0.706, 23.446], [3.674, 7.615, 17.906], [5.423, 5.96, 23.866], [3.984, 5.963, 22.337], [7.536, 6.084, 15.729], [-0.154, 4.211, 22.058], [3.948, 1.878, 20.064], [1.537, 0.646, 15.525], [1.321, 4.214, 23.444], [3.979, 9.463, 22.344], [5.418, 9.459, 23.872], [2.566, 0.72, 21.862], [7.669, 8.969, 15.374], [6.34, 2.696, 14.192], [5.676, 2.358, 12.602], [5.254, 5.116, 17.908], [4.01, 10.049, 14.004], [3.62, 4.167, 15.283], [9.352, 0.977, 14.347], [4.975, 9.211, 16.117], [6.618, 8.958, 12.206], [9.018, 7.812, 17.863], [6.545, 1.0, 14.671], [7.752, 7.676, 16.536], [9.053, 1.066, 18.387], [1.696, 8.255, 15.683], [1.316, 4.113, 19.553], [6.53, 5.637, 14.301], [0.5, 5.296, 16.611], [8.76, 7.646, 11.319]]}, "run_times": ["melt and quench of 2 cells with the learned potential PET-MAD, 64 runs (162 atoms): 1,942 to 4,843 s each on 4 vCPUs (AMD EPYC, Intel Xeon).", "r²SCAN relaxation, 128 runs (162 atoms): 213 to 3,487 s each on 16 vCPUs (AMD EPYC, Intel Xeon).", "HSE06 single point, 4 runs (162 atoms): 489 to 642 s each on 16 vCPUs (AMD EPYC)."]}